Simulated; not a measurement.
{"formula": "Ti4O3N", "space_group": "Pm-3m", "property": "optical response and colour of a metal", "method": {"name": "r²SCAN", "program": "dft", "known_error": "In our tests on 21 metals, its reflectance near 633 nm missed the measured one by 4 percentage points in the median, but by 19 to 28 in copper, TiN and AuAl₂, and in an earlier test by 38 in VN."}, "notes": ["The spectrum is that of independent particles, without local fields or spin–orbit coupling. The free electrons' damping isn't calculated, but taken as 0.1 eV. The transitions between bands are smeared by 0.1 eV, and their lifetimes, which would smooth peaks and dips, are left out.", "A reflectance is a flat surface's at normal incidence, and the colour is that of its mirror reflection in daylight. They and ε are means over polarisations. The film is free-standing and has that mean ε, and the sunlight is AM1.5G. The sphere is far smaller than the wavelength, and a value for a range is a mean over photon energy.", "These are the figures of the magnetic order that is given, and can change much with that order. The plasma energy and colour can be far off if the moments are false.", "The lowest plasmon is taken as the first energy at which ε₁ rises through zero with an ε₂ under 2, or under 5 if that zero is sharp. The strongest peak of energy loss can lie far higher.", "The remaining notes are on the crystal's structure and ground state.", "Without a U, r²SCAN can turn an insulating oxide or halide with moments into a metal.", "r²SCAN can give a metal moments that are too large, or that the real one lacks, and can choose the wrong order."], "structure": {"cell": {"a": 4.262}, "sites": [["Ti", "1a", 0, 0, 0], ["Ti", "3c", 0, 0.5, 0.5], ["O", "3d", 0.5, 0, 0], ["N", "1b", 0.5, 0.5, 0.5]], "relaxed_in": "r²SCAN", "starting_structure": "an ordered model of a disordered alloy, made by putting other elements into a structure from the Materials Project or the Crystallography Open Database and relaxing it with the learned potential PET-OMat"}, "values": {"unscreened_plasma_energy_of_free_electrons_eV": 6.51, "lowest_plasmon_eV": 4.22, "interband_onset_eV": null, "width_of_clear_window_above_plasmon_eV": 0.72, "reflectance_percent": {"450 nm": 78, "550 nm": 83, "633 nm": 82, "650 nm": 81}, "permittivity_at_633_nm": {"ε1": -18, "ε2": 9.2}, "interband_ε2": {"0.5 eV": 80, "0.75 eV": 44, "1 eV": 37, "1.25 eV": 19, "1.5 eV": 14, "2 eV": 8.1, "3 eV": 2.3, "5 eV": 1.0}, "plasmonic_quality_−ε1/ε2_at_633_nm": 1.9, "colour_CIELAB": {"L*": 93, "a*": -2, "b*": 3, "C*": 4}, "sunlight_absorbed_by_an_opaque_piece_percent": 17, "daylight_through_a_10_nm_film_percent": 40, "absorption_of_a_small_sphere_in_water_um2_per_um3": {"400 to 700 nm": 28, "700 to 1350 nm": 2.5}, "mean_interband_ε2_from_800_to_2500_nm": 33}, "ground_state": {"method": "r²SCAN", "program": "dft", "energy_above_hull_meV_per_atom": 207, "magnetic_order": "ferrimagnetic"}, "notes_on_the_results": {"notes": ["With the transitions between bands, the lowest plasmon lies at 4.22 eV, where the mean ε₁ rises through zero and ε₂, with the free electrons' part, is 0.93.", "The mean ε₂ of the transitions between bands is already over 1 at 0.3 eV, the lowest energy that is looked at, so no onset is given. But it falls under 1 higher up. Counting only energies below 5 eV, it stays there longest from 4.03 eV, and that stretch ends at 4.94 eV. It stays under 1 from the plasmon up to 4.94 eV, which is a clear window of 0.72 eV.", "Between 0.5 and 5 eV, a small sphere of it in water absorbs with its most prominent peak at 3.37 eV, where its cross-section for each volume is 224 μm² per μm³ and ε is −3.3 + 1.6i. The sphere's plasmon needs ε₁ near −3.5 and a small ε₂."]}, "run_times": {"this_property": ["r²SCAN single point with independent-particle optics (8 atoms, 1,024 k-points, 48 empty bands, spin-polarised): 6.0 min on 4 vCPUs (AMD EPYC)."]}}